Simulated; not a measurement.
{"property": "adsorption energy", "adsorbate": "thiophene", "adsorbate_name": "thiophene", "adsorbate_formula": "C4H4S", "surface": "bare Cu(111)", "series": ["Adsorption of aromatic rings on bare Cu(111), changing the ring", "Adsorption of thiophene on the close-packed faces of bare metals, changing the metal", "Adsorption of thiophene on the metals, nitrides and oxides that meet in selective deposition, changing the surface"], "definition": "The energy of the slab with one adsorbate, less those of the relaxed clean slab and the free adsorbate, so that a negative one means binding. It has no zero-point, thermal or spin–orbit term.", "method": "Plane-wave PAW DFT, with a dipole correction and Gaussian smearing of 0.2 eV, extrapolated to none. r²SCAN+rVV10 relaxed the slabs at a cutoff of 570 eV with a shifted 2×2 mesh, and their energies are single points with a shifted 4×4 mesh. rev-vdW-DF2 and vdW-DF2 each relaxed the lowest structure and its references again, with no search of its own (so a looser form may be lower in it) and with the slab scaled to its own lattice, at 510 eV (570 for vdW-DF2). The free adsorbate is in a box, at Γ with 0.01 eV of smearing, relaxed from a conformer that the learned potential OrbMol chose. The DFT code's cutoffs are the middle of a smooth edge, and its single points have its search for lower electronic states. The slab's runs have no spin.", "slab": "The slab was cut from the bulk crystal, with 4 atomic layers. The lowest 2 are held at the bulk's places. Its cell has 64 Cu, and one adsorbate on one side, which is 1.14 per nm².", "search": "The learned potential PET-MAD with D3 and another learned potential proposed poses from 240 starts and 56 further moves. DFT took a few steps in 9 trials, and went on to relax 3. The search was for the whole molecule, and didn't look for its reactions, whose products may lie much lower. Starts were put in contact, so a barrier may lie between the gas and a structure here.", "known_errors": "Against 16 measured energies of NH₃ and small organic molecules on Cu, Ag, Au and Pt, r²SCAN+rVV10 failed our check. It missed them by 0.22 eV on average (31% of their mean), always binding too strongly, and changes between like cases by 0.22 eV (42%). The other methods' errors in the energies were 11% in rev-vdW-DF2, 34% in vdW-DF2 and 55% in RPBE (4 cases). Against the RPA on its own structures, on Cu, Ru, Mo and TiN, r²SCAN+rVV10 bound molecules more strongly by 0.42 eV on average (44%, in 38 cases), and atoms and radicals by 0.45 eV (12%, in 17). rev-vdW-DF2 did so by 21% and 13%. In 70 random cases, two searches that were at least as thorough as this one differed by over 0.05 eV in five (by up to 1.2 eV, or about 50%), and in a sixth only one of them found a minimum with the molecule whole. So a lower structure is missed in a few per cent or more. In 25 cases, 1.3 to 2 times the area moved the energy by 0.02 eV on average (1%), and 0.19 at most. On ten metallic faces two more held layers moved CO's and O's energies by 0.06 eV on average (2%), and by 0.13 at most.", "adsorption_energy_eV": {"r²SCAN+rVV10": -0.83, "rev-vdW-DF2": -0.63, "vdW-DF2": -0.44}, "agreement": "The 3 functionals agree on the sign. They span 0.39 eV, or 47% of r²SCAN+rVV10's value.", "log10_of_the_desorption_rate_per_s": {"about": "Only an estimate, which takes the binding energy for the barrier. Its prefactor of 1e16 per second is assumed, and could be off by two or three powers of ten. Each 0.1 eV of error in the energy is about another, and r²SCAN+rVV10 mostly binds too strongly, so the true rate is probably higher, and may lie outside the range. A reaction may come first.", "150 °C": {"r²SCAN+rVV10": 6, "range_over_the_functionals": [6, 11]}, "300 °C": {"r²SCAN+rVV10": 9, "range_over_the_functionals": [9, 12]}}, "in_r²SCAN+rVV10": {"geometry": {"about": "A bond here is a distance within 0.4 Å of the sum of two covalent radii, or 0.3 Å with H.", "binding": "Its S is bonded to 1 Cu of the surface.", "bonds_to_the_surface": {"adsorbate S (which had bonds to 2 C) to surface Cu": {"ang": [2.42], "bond_index_ICOBI": [0.15]}}, "height_of_its_lowest_S_over_the_outermost_Cu_ang": 2.47, "its_most_changed_bonds_free_and_adsorbed_ang": {"S–C": [[1.709, 1.731], [1.709, 1.731]]}, "angles_free_and_adsorbed_deg": {"at its bonded S": [[92.3], [91.7]]}, "largest_move_in_the_slab_but_for_H_ang": {"Cu": 0.08}, "shortest_distance_to_its_periodic_images_ang": 5.52}, "parts_of_the_energy_eV": {"straining_the_slab": 0.05, "straining_the_adsorbate": 0.02, "between_its_periodic_images_without_the_slab": 0.0, "joining_the_two_in_those_shapes": -0.9}, "rVV10's_term_within_the_whole_eV": -0.49, "bader_charges_e": {"net_on_the_adsorbate's_atoms": 0.04, "at_its_closest_bonds_before_and_after": {"adsorbate S (which had bonds to 2 C)": [0.26, 0.21], "surface Cu": [-0.03, 0.06]}}, "dipole_of_the_free_adsorbate_debye": 0.51, "work_function_clean_and_covered_eV": [4.93, 3.89], "d_band_centre_of_the_clean_site_from_the_fermi_level_eV": {"Cu": -2.6}, "structure": {"about": "In Å, from the slab's nearest atom, with z along the outward normal.", "cell_ang": [[10.07, 0.0, 0.0], [-5.035, 8.721, 0.0], [0.0, 0.0, 27.0]], "adsorbate": ["C 2.13 1.99 2.68", "C 2.81 0.75 2.68", "C 1.96 -0.32 2.52", "S 0.31 0.19 2.39", "C 0.77 1.86 2.52", "H 2.62 2.95 2.79", "H 3.88 0.64 2.79", "H 2.19 -1.38 2.54", "H 0.01 2.62 2.54"], "nearest_atoms_of_the_slab": ["Cu 0.00 0.00 0.00", "Cu 1.27 2.23 -0.05", "Cu 2.58 -0.02 -0.05", "Cu 1.28 -2.20 -0.11", "Cu -1.26 2.21 -0.11", "Cu 0.01 4.39 -0.09", "Cu 5.08 0.01 -0.09", "Cu 3.81 -2.19 -0.09", "Cu 3.81 2.20 -0.10", "Cu 2.54 4.39 -0.09", "Cu -2.51 0.01 -0.08", "Cu -1.25 -2.18 -0.08"]}}, "as_the_other_functionals_relaxed_it": {"rev-vdW-DF2": {"lattice_longer_by_percent": 1.3, "bond_from_its_S_to_Cu_ang": 2.5}, "vdW-DF2": {"lattice_longer_by_percent": 5.4, "binding": "No atom of it is within bonding distance of the surface, and it has no ordinary hydrogen bond.", "distance_from_its_S_to_Cu_ang": 3.4}}, "orbital_levels_from_the_vacuum_eV": {"about": "An empty level within 1.2 eV of the vacuum is left out.", "r²SCAN+rVV10": {"free_adsorbate": {"highest_filled": -6.04}}}, "runs_below": "They are those on the slab with its adsorbate, and any that ran out of memory. The references' had like inputs, and are left out with their warnings. The first steps were stopped after six on purpose, which the DFT code can call a failure.", "run_times": ["relaxations with a learned potential, and not DFT (73 atoms): 41 s on one shared H100.", "search for poses with the learned potential PET-MAD-S 1.6.0 and D3 (73 atoms): 1,142 s on 16 vCPUs (AMD EPYC).", "r²SCAN+rVV10 first steps from several poses in the DFT code, 3 runs (73 atoms): 288 to 1,029 s each on 8 vCPUs (AMD EPYC, Intel Xeon).", "r²SCAN+rVV10 relaxation, 3 runs (73 atoms): 426 to 890 s each on 8 vCPUs (AMD EPYC).", "r²SCAN+rVV10 single point (73 atoms): 478 s on 16 vCPUs (AMD EPYC).", "rev-vdW-DF2 relaxation (73 atoms): 493 s on 8 vCPUs (AMD EPYC).", "rev-vdW-DF2 single point (73 atoms): 66 s on 16 vCPUs (AMD EPYC).", "vdW-DF2 relaxation (73 atoms): 858 s on 8 vCPUs (AMD EPYC).", "vdW-DF2 single point (73 atoms): 129 s on 16 vCPUs (Intel Xeon)."]}